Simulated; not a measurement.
{"formula": "Ti4Fe3Co2", "space_group": "P-3m1", "property": "optical response and colour of a metal", "method": {"name": "r²SCAN", "program": "dft", "known_error": "In our tests on 21 metals, its reflectance near 633 nm missed the measured one by 4 percentage points in the median, but by 19 to 28 in copper, TiN and AuAl₂, and in an earlier test by 38 in VN."}, "notes": ["The spectrum is that of independent particles, without local fields or spin–orbit coupling. The free electrons' damping isn't calculated, but taken as 0.1 eV. The transitions between bands are smeared by 0.1 eV, and their lifetimes, which would smooth peaks and dips, are left out.", "A reflectance is a flat surface's at normal incidence, and the colour is that of its mirror reflection in daylight. They and ε are means over polarisations. The film is free-standing and has that mean ε, and the sunlight is AM1.5G. The sphere is far smaller than the wavelength, and a value for a range is a mean over photon energy. The dip is the lowest clear local minimum from 390 to 750 nm, and its place is only rough.", "These are the figures of the magnetic order that is given, and can change much with that order. The plasma energy and colour can be far off if the moments are false.", "The lowest plasmon is taken as the first energy at which ε₁ rises through zero with an ε₂ under 2, or under 5 if that zero is sharp. The strongest peak of energy loss can lie far higher. Over 8 eV ε₁ often grazes zero, so the plasmon can be many eV wide, and another zero could have counted. Its energy hasn't been tested against measurement.", "The remaining notes are on the crystal's structure and ground state.", "r²SCAN puts the magnetic metals Cr, Fe and Co too low in energy beside many of their compounds, so one that has been made can seem unstable, most of all where that element is among its competing phases.", "r²SCAN can give a metal moments that are too large, or that the real one lacks, and can choose the wrong order."], "structure": {"cell": {"a": 4.193, "c": 7.847}, "sites": [["Ti", "2c", 0, 0, 0.3269], ["Ti", "2d", "1/3", "2/3", 0.1068], ["Fe", "1a", 0, 0, 0], ["Fe", "2d", "1/3", "2/3", 0.4563], ["Co", "2d", "1/3", "2/3", 0.7759]], "relaxed_in": "r²SCAN", "starting_structure": "a calculated one from the Alexandria database"}, "values": {"unscreened_plasma_energy_of_free_electrons_eV": 3.52, "least_unscreened_plasma_energy_over_polarisations_eV": 3.31, "polarisation_of_plasmon_and_onset": "none, as they are those of the mean ε", "lowest_plasmon_eV": 15.59, "interband_onset_eV": null, "reflectance_percent": {"450 nm": 52, "550 nm": 51, "633 nm": 51, "650 nm": 52}, "permittivity_at_633_nm": {"ε1": 5.5, "ε2": 21}, "dip_in_reflectance": {"wavelength_nm": 580, "reflectance_percent": 50}, "interband_ε2": {"0.5 eV": 47, "0.75 eV": 35, "1 eV": 33, "1.25 eV": 34, "1.5 eV": 28, "2 eV": 21, "3 eV": 22, "5 eV": 9.7}, "colour_CIELAB": {"L*": 77, "a*": 0, "b*": -1, "C*": 1}, "sunlight_absorbed_by_an_opaque_piece_percent": 44, "daylight_through_a_10_nm_film_percent": 20, "width_of_hyperbolic_range_eV": 0.0, "absorption_of_a_small_sphere_in_water_um2_per_um3": {"400 to 700 nm": 10, "700 to 1350 nm": 4.4}, "mean_interband_ε2_from_800_to_2500_nm": 34}, "ground_state": {"method": "r²SCAN", "program": "dft", "energy_above_hull_meV_per_atom": 49, "magnetic_order": "ferrimagnetic"}, "notes_on_the_results": {"notes": ["The free electrons' plasma energy is 3.52 eV (3.6 across c and 3.3 along c). The mean ε₁ first rises through zero at 0.76 eV, but with an ε₂ of 37 that is too damped to count as a plasmon. The lowest zero that is sharp, or has little loss, is the plasmon at 15.59 eV.", "Up to 8 eV, the mean ε₂ of the transitions between bands has a local peak of 4.1 at 7.7 eV. It is already over 1 at 0.3 eV, the lowest energy that is looked at, so no onset is given. A clear window, in which it stays under 1 just above the plasmon, is looked for only where the plasmon lies under 5 eV.", "The absorption of a small sphere of it in water has no strong, clear peak between 0.5 and 5 eV, but rises to 49 μm² per μm³ by 5 eV. The sphere's plasmon needs ε₁ near −3.5 and a small ε₂.", "From 0.69 eV to 0.92 eV, ε₁ is negative for one polarisation and positive for another, and that is the widest of several such stretches. But to count as hyperbolic it has to be larger in size than ε₂ in both, and no such range is 0.05 eV wide. Within that stretch it comes nearest at 0.79 eV, where ε is 6.5 + 34i across c and −7.9 + 41i along c."]}, "run_times": {"this_property": ["r²SCAN single point with independent-particle optics (9 atoms, 972 k-points, 153 bands, k·p interpolation between the k-points, spin-polarised): 65 s on 16 vCPUs (AMD EPYC)."]}}